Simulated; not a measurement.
{"formula": "Sr2Pt3Ga4Al", "space_group": "P-4m2", "property": "Bader charges", "method": {"name": "r²SCAN, with Bader's analysis of the density", "program": "our DFT code", "known_error": "In our tests on over 100 crystals, our DFT code's and VASP's mean charges of an element differed by 0.01 e in the median, and by about 0.3 e at most, in perchlorates, where our DFT code's match a calculation with all the electrons."}, "notes": ["Sites are numbered by element in the order of the structure's list, and are given only where an element's atoms differ by 0.05 e or more.", "A Bader charge is not an oxidation state: in a salt it's usually smaller, and in an alloy it also counts how the atoms share the space.", "Our own script averages the atoms' charges, and gives any maximum of the density on a bond between two like atoms of a non-metal or metalloid to those atoms.", "Electrons between the atoms, as in an electride, count as an atom's unless the density has a maximum there.", "The values leave out spin–orbit coupling."], "structure": {"cell": {"a": 4.279, "c": 10.876}, "sites": [["Sr", "2g", 0, 0.5, 0.253], ["Pt", "1a", 0, 0, 0], ["Pt", "2g", 0, 0.5, 0.6271], ["Ga", "1c", 0.5, 0.5, 0.5], ["Ga", "1d", 0, 0, 0.5], ["Ga", "2g", 0, 0.5, 0.8632], ["Al", "1b", 0.5, 0.5, 0]], "relaxed_in": "r²SCAN", "starting_structure": "a calculated one from the Alexandria database"}, "values": {"mean_charges_e": {"Sr": 1.41, "Pt": -1.43, "Ga": 0.08, "Al": 1.15}, "charges_of_unlike_sites_e": {"Ga1": 0.53, "Ga2": 0.51, "Ga3": -0.36}, "mean_basin_volumes_Å3": {"Sr": 17.9, "Pt": 27.1, "Ga": 17.4, "Al": 12.5}}, "ground_state": {"method": "r²SCAN", "program": "our DFT code", "energy_above_hull_meV_per_atom": 64, "magnetic_order": "none"}, "run_times": {"this_property": ["Our DFT code, r²SCAN single point with Bader charges (10 atoms, 432 k-points): 39 s on 4 vCPUs (AMD EPYC)."]}}